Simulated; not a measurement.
{"formula": "C14H10Br3N5O4", "space_group": "P-1", "property": "Bader charges", "method": {"name": "r²SCAN+rVV10, with Bader's analysis of the density", "program": "our DFT code", "known_error": "In our tests on over 100 crystals, our DFT code's and VASP's mean charges of an element differed by 0.01 e in the median, and by about 0.3 e at most, in perchlorates, where our DFT code's match a calculation with all the electrons."}, "notes": ["Sites are numbered by element in the order of the structure's list, and are given only where an element's atoms differ by 0.05 e or more.", "A Bader charge is not an oxidation state: in a salt it's usually smaller, and in an alloy it also counts how the atoms share the space.", "Our own script averages the atoms' charges, and gives any maximum of the density on a bond between two like atoms of a non-metal or metalloid to those atoms.", "The remaining notes are on the crystal's structure and ground state.", "In a crystal of molecules, the gap in r²SCAN+rVV10 was typically 35 to 45% narrower than by G₀W₀ in our tests."], "structure": {"cell": {"a": 8.903, "b": 9.135, "c": 11.31, "alpha": 89.59, "beta": 109.56, "gamma": 94.25}, "sites": [["C", "2i", 0.0084, 0.3082, 0.2805], ["C", "2i", 0.0492, 0.703, 0.9798], ["C", "2i", 0.0688, 0.2177, 0.1053], ["C", "2i", 0.096, 0.219, 0.2334], ["C", "2i", 0.1086, 0.6091, 0.7981], ["C", "2i", 0.1388, 0.6208, 0.9264], ["C", "2i", 0.1957, 0.5033, 0.7469], ["C", "2i", 0.2158, 0.1228, 0.3188], ["C", "2i", 0.225, 0.0116, 0.7242], ["C", "2i", 0.278, 0.6381, 0.3931], ["C", "2i", 0.3158, 0.9096, 0.6992], ["C", "2i", 0.3728, 0.5361, 0.3741], ["C", "2i", 0.4206, 0.1294, 0.6754], ["C", "2i", 0.4767, 0.7555, 0.3492], ["H", "2i", -0.0101, 0.7361, 0.1358], ["H", "2i", 0.1375, 0.6239, 0.1538], ["H", "2i", 0.1162, 1.0004, 0.7467], ["H", "2i", 0.1688, 0.6256, 0.4147], ["H", "2i", 0.2427, 0.2465, 0.7194], ["H", "2i", 0.284, 0.8719, 0.3692], ["H", "2i", 0.3074, 0.791, 0.7012], ["H", "2i", 0.3637, 0.4174, 0.3764], ["H", "2i", 0.4151, 0.4423, 0.6755], ["H", "2i", 0.4768, 0.0687, 0.3553], ["O", "2i", 0.1388, 0.3717, 0.7355], ["O", "2i", 0.1646, 0.9934, 0.3287], ["O", "2i", 0.315, 0.5531, 0.7202], ["O", "2i", 0.3562, 0.1782, 0.3706], ["N", "2i", 0.0791, 0.708, 0.1058], ["N", "2i", 0.2928, 0.1468, 0.7097], ["N", "2i", 0.3444, 0.7734, 0.3772], ["N", "2i", 0.4356, 0.9851, 0.6687], ["N", "2i", 0.4962, 0.6115, 0.348], ["Br", "2i", 0.0522, 0.3167, 0.4568], ["Br", "2i", 0.1984, 0.107, 0.0416], ["Br", "2i", 0.309, 0.52, 0.0355]], "relaxed_in": "r²SCAN+rVV10", "starting_structure": "a measured one from the Crystallography Open Database"}, "values": {"mean_charges_e": {"C": 0.57, "H": 0.39, "O": -1.26, "N": -1.32, "Br": -0.07}, "charges_of_unlike_sites_e": {"C1": -0.08, "C2": 0.58, "C3": -0.07, "C4": 0.04, "C5": 0.04, "C6": -0.08, "C7": 1.79, "C8": 1.79, "C9": 0.42, "C10": 0.42, "C11": 0.42, "C12": 0.4, "C13": 1.14, "C14": 1.15, "H1": 0.46, "H2": 0.42, "H3": 0.18, "H4": 0.16, "H5": 0.57, "H6": 0.58, "H7": 0.19, "H8": 0.19, "H9": 0.57, "H10": 0.57, "N1": -1.23, "N2": -1.35, "N3": -1.34, "N4": -1.35, "N5": -1.35}, "mean_basin_volumes_Å3": {"C": 8.8, "H": 3.5, "O": 17.6, "N": 14.4, "Br": 34.3}}, "ground_state": {"method": "r²SCAN+rVV10", "program": "our DFT code", "energy_above_hull_meV_per_atom": 245, "magnetic_order": "none"}, "notes_on_the_results": {"notes": ["The basins leave out 7% of the cell, where the density is under 0.001 electrons per bohr³.", "The remaining notes are on the crystal's structure and ground state.", "Its volume ends 5% smaller than in the measured structure from which it began. The calculation leaves out thermal and zero-point expansion."]}, "run_times": {"this_property": ["Our DFT code, r²SCAN+rVV10 single point with Bader charges (72 atoms, 48 k-points): 1.8 min on 16 vCPUs (Intel Xeon)."]}}